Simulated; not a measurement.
{"material": "P-3m1 Mg₃Sb₂(0001) on Pnma GeSe(100)", "family": "junctions of semiconductors and insulators", "design": {"substrate": "GeSe", "film": "Mg3Sb2", "fit": 1}, "method": "One abrupt interface between two stoichiometric slabs in vacuum, at 0 K, with the film strained to the substrate. Indices are on the axes of each space group's standard setting. Each crystal was relaxed beforehand in r²SCAN+rVV10 in VASP. The learned potential PET-MAD ranked its faces and endings, and with D3 chose the arrangement, and but for magnetic metals and some other magnets set the film's thinning and inner displacements and each slab's far face, which DFT holds as they are. r²SCAN+rVV10 in our DFT code (PAW, 480 eV, dipole correction) relaxed up to 6 Å on each side of the interface, and the same atoms of each slab alone, for up to three pairs of endings. The values are those of the pair with the highest work of separation less the cost of its two cuts, which is the potential's less what the bare slabs gain in DFT. Band edges are those of the unstrained bulk crystals in HSE06, plus any spin–orbit shift from r²SCAN in VASP, lined up by the atoms' potentials in each slab's middle, and followed to the interface along any field there.", "check_against_measurements": {"summary": "The valence offsets were compared with published measurements on 103 pairs, whatever face was measured, and the conduction offsets on 40, many of them derived from measured gaps. They were 0.91 and 0.93 eV off (root mean square). Half of the valence offsets were within 0.38 eV, but 19 missed by over 1 eV, and the worst by 3.9 eV. Sorted afterwards, those with a face that is said to be made neutral by a partly filled plane, or with a warning of a field, did no better than predicting no change, and those with a gap of over 6 eV were about 1.2 eV off. The work and the dipole are unchecked. About a fifth of the library was added after this comparison: most of its magnets, ordered alloys and semimetals, every crystal of over 24 atoms, and those with Pr, Nd or a noble gas.", "properties": {"valence offset": {"bar": "missed, with a mean error in a change of 0.92 eV, against a bar of 0.35 and 1.76 for predicting no change", "least_change_taken_as_resolved": "0.95 eV"}, "conduction offset": {"bar": "missed, with a mean error in a change of 0.70 eV, against a bar of 0.35 and 1.42 for predicting no change", "least_change_taken_as_resolved": "0.95 eV"}}}, "warnings": ["Nothing tests how far the two crystals would react in time, or whether this interface could be grown. Other faces, endings or oxygen contents can give very different values."], "caution": "Some of these results are doubtful; see the notes after them.", "substrate": {"formula": "GeSe", "space_group": "Pnma", "lattice_lengths_A": [10.904, 3.785, 4.571], "face": "(100)", "cells_in_the_ending": 1, "outer_planes_before_relaxing": "GeSe, GeSe at 2.6 Å", "on_the_relaxed_bare_face": "each element's outermost atom lies at a depth of 0.0 Å for Ge and 0.2 Å for Se", "hse06_gap_eV": 1.33, "r2scan_rvv10_gap_without_spin_orbit_coupling_eV": 1.04, "spin_orbit_coupling_included": true, "bare_ionisation_energy_eV": 4.96, "bare_electron_affinity_eV": 3.63}, "film": {"formula": "Mg3Sb2", "space_group": "P-3m1", "lattice_lengths_A": [4.559, 4.559, 7.203], "face": "(0001)", "cells_in_the_ending": 1, "outer_planes_before_relaxing": "Mg, Sb at 1.0 Å, Mg at 2.6 Å", "on_the_relaxed_bare_face": "each element's outermost atom lies at a depth of 0.0 Å for Mg and 0.8 Å for Sb", "note": "The lattice lengths are the unstrained crystal's, and the bare levels the strained film's.", "hse06_gap_eV": 0.52, "r2scan_rvv10_gap_without_spin_orbit_coupling_eV": 0.54, "spin_orbit_coupling_included": true, "bare_ionisation_energy_eV": 3.26, "bare_electron_affinity_eV": 2.75}, "fit": "2 cells of Mg₃Sb₂(0001) on 2 of GeSe(100), with [11-20] along [001], in 34.6 Å² and 80 atoms; the film is strained by +0.3% and −4.1% in the plane and +1.2% along its normal", "values": {"valence_offset_eV": 1.01, "conduction_offset_eV": 0.2, "work_of_separation_J_per_m2": 0.69, "shortest_distance_across_A": 2.7, "interface_dipole_eV": -0.68, "alignment": "staggered (type II), with the lower conduction edge in GeSe and the higher valence edge in Mg₃Sb₂"}, "standard_errors": {}, "definitions": {"valence_offset_eV": "The film's valence edge less the substrate's.", "conduction_offset_eV": "The film's conduction edge less the substrate's.", "work_of_separation_J_per_m2": "The energy to part the interface into two relaxed slabs, with the film still strained.", "shortest_distance_across_A": "The shortest distance between an atom of the substrate and one of the film.", "interface_dipole_eV": "How far joining raises the film's levels against the substrate's, from where a common vacuum level puts them."}, "search": ["the learned potential PET-MAD, with D3's dispersion, relaxed 32 placings, and has a work of separation of 0.76 J/m² for this one", "GeSe ends, before relaxing and in one cell of its face, in GeSe, GeSe at 2.6 Å", "Mg₃Sb₂ ends, before relaxing and in one cell of its face, in Mg, Sb at 1.0 Å, Mg at 2.6 Å"], "other_endings": [], "bonding": "shortest distance across 2.70 Å (Mg–Se, the film's atom first); contacts within 1.17 times their covalent radii and 0.7 Å of both atoms' shortest: Mg–Se 5.8 per nm² at 2.70–3.01 Å, Mg–Ge 2.9 per nm² at 2.83 Å", "structure": {"cell_A": [[0.0, 4.571, 0.0], [-7.571, 0.0, 0.0], [0.0, 0.0, 67.2]], "symbols": "Ge Se Se Ge Ge Se Se Ge Ge Se Se Ge Ge Se Se Ge Ge Se Se Ge Ge Se Se Ge Ge Se Se Ge Ge Se Se Ge Ge Se Se Ge Ge Se Se Ge Mg Sb Mg Sb Mg Mg Sb Mg Sb Mg Mg Sb Mg Sb Mg Mg Sb Mg Sb Mg Mg Sb Mg Sb Mg Mg Sb Mg Sb Mg Mg Sb Mg Sb Mg Mg Sb Mg Sb Mg", "substrate_atoms": 40, "positions_from_the_learned_potential_A": [[-0.95, 2.82, 6.56], [-2.84, 4.54, 6.77], [-0.95, 2.26, 9.03], [-2.84, 0.55, 9.25], [-0.95, 4.04, 12.08], [-2.84, 2.34, 12.34], [-0.95, 0.05, 14.57], [-2.84, 1.75, 14.84], [-0.95, 2.82, 17.53], [-2.84, 4.52, 17.8], [-0.95, 2.23, 20.02], [-2.84, 0.53, 20.29], [-0.95, 4.04, 22.98], [-2.84, 2.34, 23.25], [-0.95, 0.05, 25.48], [-2.84, 1.75, 25.74], [-0.96, 2.99, 28.48], [-2.86, 0.12, 28.77], [-0.95, 2.38, 31.09], [-2.86, 0.71, 31.25], [-4.74, 2.82, 6.56], [-6.63, 4.54, 6.77], [-4.73, 2.26, 9.03], [-6.63, 0.55, 9.25], [-4.73, 4.04, 12.08], [-6.62, 2.34, 12.34], [-4.73, 0.05, 14.57], [-6.62, 1.75, 14.84], [-4.73, 2.82, 17.53], [-6.62, 4.52, 17.8], [-4.73, 2.23, 20.02], [-6.62, 0.53, 20.29], [-4.73, 4.04, 22.98], [-6.62, 2.34, 23.25], [-4.73, 0.05, 25.48], [-6.62, 1.75, 25.74], [-4.8, 3.06, 28.34], [-6.67, 0.12, 28.66], [-4.79, 2.31, 31.1], [-6.66, 0.52, 31.35], [-2.88, 2.0, 60.64], [-1.67, 4.28, 59.83], [-4.11, 4.28, 58.1], [-2.82, 1.99, 56.49], [-1.6, 4.28, 55.45], [-2.8, 1.99, 53.55], [-1.59, 4.28, 52.51], [-4.09, 4.28, 50.86], [-2.81, 1.99, 49.2], [-1.6, 4.28, 48.16], [-2.8, 1.99, 46.26], [-1.59, 4.28, 45.22], [-4.09, 4.28, 43.56], [-2.81, 1.99, 41.91], [-1.6, 4.28, 40.87], [-2.8, 1.99, 38.97], [-1.58, 4.27, 37.97], [-4.05, 4.23, 36.24], [-2.71, 1.79, 34.73], [-1.63, 3.96, 33.42], [-6.66, 4.28, 60.64], [-5.45, 2.0, 59.83], [-0.32, 1.99, 58.1], [-6.6, 4.28, 56.49], [-5.39, 1.99, 55.45], [-6.58, 4.28, 53.55], [-5.37, 1.99, 52.51], [-0.31, 1.99, 50.86], [-6.6, 4.28, 49.2], [-5.39, 1.99, 48.16], [-6.58, 4.28, 46.26], [-5.37, 1.99, 45.22], [-0.31, 1.99, 43.56], [-6.6, 4.28, 41.91], [-5.39, 1.99, 40.87], [-6.58, 4.28, 38.97], [-5.37, 2.0, 37.92], [-0.3, 2.03, 36.31], [-6.65, 0.0, 34.5], [-5.23, 2.32, 33.77]], "relaxed_positions_A": [[-0.95, 2.82, 6.56], [-2.84, 4.54, 6.77], [-0.95, 2.26, 9.03], [-2.84, 0.55, 9.25], [-0.95, 4.04, 12.08], [-2.84, 2.34, 12.34], [-0.95, 0.05, 14.57], [-2.84, 1.75, 14.84], [-0.95, 2.82, 17.53], [-2.84, 4.52, 17.8], [-0.95, 2.23, 20.02], [-2.84, 0.53, 20.29], [-0.95, 4.04, 22.98], [-2.84, 2.34, 23.25], [-0.95, 0.05, 25.48], [-2.84, 1.75, 25.74], [-0.95, 2.94, 28.52], [-2.86, 0.09, 28.79], [-0.93, 2.39, 31.11], [-2.84, 0.72, 31.27], [-4.74, 2.82, 6.56], [-6.63, 4.54, 6.77], [-4.73, 2.26, 9.03], [-6.63, 0.55, 9.25], [-4.73, 4.04, 12.08], [-6.62, 2.34, 12.34], [-4.73, 0.05, 14.57], [-6.62, 1.75, 14.84], [-4.73, 2.82, 17.53], [-6.62, 4.52, 17.8], [-4.73, 2.23, 20.02], [-6.62, 0.53, 20.29], [-4.73, 4.04, 22.98], [-6.62, 2.34, 23.25], [-4.73, 0.05, 25.48], [-6.62, 1.75, 25.74], [-4.78, 3.0, 28.41], [-6.65, 0.07, 28.64], [-4.77, 2.33, 31.09], [-6.65, 0.51, 31.34], [-2.86, 2.0, 60.69], [-1.66, 4.28, 59.88], [-4.09, 4.28, 58.14], [-2.8, 1.99, 56.54], [-1.59, 4.27, 55.5], [-2.78, 1.99, 53.6], [-1.57, 4.28, 52.56], [-4.08, 4.28, 50.9], [-2.8, 1.99, 49.25], [-1.59, 4.27, 48.21], [-2.78, 1.99, 46.31], [-1.57, 4.28, 45.26], [-4.08, 4.28, 43.61], [-2.8, 1.99, 41.95], [-1.59, 4.27, 40.91], [-2.78, 1.99, 39.01], [-1.57, 4.27, 38.0], [-4.06, 4.24, 36.29], [-2.76, 1.86, 34.76], [-1.67, 4.04, 33.52], [-6.65, 4.28, 60.69], [-5.44, 1.99, 59.88], [-0.31, 1.99, 58.14], [-6.59, 4.28, 56.54], [-5.38, 1.99, 55.5], [-6.57, 4.28, 53.6], [-5.36, 1.99, 52.56], [-0.29, 1.99, 50.9], [-6.59, 4.28, 49.25], [-5.38, 1.99, 48.21], [-6.57, 4.28, 46.31], [-5.36, 1.99, 45.26], [-0.29, 1.99, 43.61], [-6.59, 4.28, 41.95], [-5.38, 1.99, 40.91], [-6.57, 4.28, 39.01], [-5.36, 2.0, 37.96], [-0.32, 1.99, 36.35], [-6.66, 0.03, 34.46], [-5.25, 2.35, 33.75]], "largest_force_eV_per_A": 0.077}, "notes_on_the_results": {"warnings": ["The calculated cell of GeSe differs in shape from its measured one by over 5%, so the fit and the strains may not be the real crystal's."]}, "run_times": ["structure search with the learned potential PET-MAD and D3 (80 atoms): 127 s on 16 vCPUs (AMD EPYC).", "r²SCAN+rVV10 potentials and edges of a bulk crystal in our DFT code, 2 runs (5 to 8 atoms): 7 to 9 s each on 16 vCPUs (AMD EPYC).", "HSE06 band edges of a bulk crystal in our DFT code, 2 runs (5 to 8 atoms): 8 to 10 s each on 16 vCPUs (AMD EPYC).", "r²SCAN+rVV10 relaxation of a slab in our DFT code, 3 runs (40 to 80 atoms): 47 to 179 s each on 16 vCPUs (AMD EPYC, Intel Xeon).", "r²SCAN+rVV10 single point of a slab in our DFT code, 3 runs (40 to 80 atoms): 42 to 137 s each on 16 vCPUs (AMD EPYC, Intel Xeon)."]}